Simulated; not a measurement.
{"formula": "FrCoF4", "space_group": "P-1", "property": "electric field gradients and quadrupole couplings", "method": {"name": "r²SCAN+U (U = 2.3 eV on Co)", "program": "dft", "known_error": "In our tests on 74 crystals, none a known magnet or with a U, 83 quadrupole couplings lay typically 10% from the measured ones, but small ones can be far off, and in four salts with nearly degenerate d orbitals Fe's Mössbauer splittings were mostly 1.6 to 3 times too large."}, "notes": ["The gradients are for atoms at rest. Vzz is the tensor's principal value of largest size. A coupling is the size of eQVzz/h, for the isotope's tabulated quadrupole moment Q (Stone, IAEA, INDC(NDS)-0833, 2021). A site's number counts its element's sites in the structure's order.", "We haven't compared a gradient at Fr with measurement, so the known error doesn't cover it.", "The gradients are those of the magnetic state, whose order, uneven filling of the orbitals or slight distortion can give a site a gradient or an asymmetry that the structure's symmetry forbids. Where it makes a site's atoms differ, the largest is given. An NQR line leaves out the hyperfine field of that order, which would split it.", "The values leave out spin–orbit coupling.", "The remaining notes are on the crystal's structure and ground state.", "Nearly all the compounds of Fr from which the hull is built are copies of like elements' compounds, so a missing competing phase is likelier than usual.", "In our tests on five chlorides and bromides, the gap in r²SCAN with a U was up to 1.5 eV too narrow. We have tested no fluoride, whose gap may be several eV too narrow.", "r²SCAN+U can choose the wrong magnetic order, or give one to a crystal that really has none."], "caution": "Some of these results are doubtful; see the notes after them.", "values": {"sites": {"Fr": {"Vzz_1e21_V_per_m2": 10.9, "asymmetry": 0.91}, "Co": {"Vzz_1e21_V_per_m2": 18.6, "asymmetry": 0.31, "Vzz_axis": "towards a neighbouring F", "isotope": "59Co", "quadrupole_coupling_size_MHz": 189, "highest_NQR_line_MHz": 40.0}, "F1": {"Vzz_1e21_V_per_m2": -7.7, "asymmetry": 0.79}, "F2": {"Vzz_1e21_V_per_m2": 8.89, "asymmetry": 0.5}, "F3": {"Vzz_1e21_V_per_m2": -5.96, "asymmetry": 0.91}, "F4": {"Vzz_1e21_V_per_m2": 8.14, "asymmetry": 0.25}}}, "structure": {"cell": {"a": 5.117, "b": 6.815, "c": 7.464, "alpha": 112.7, "beta": 108.53, "gamma": 92.9}, "sites": [["Fr", "2i", 0.0672, 0.1881, 0.3439], ["Co", "2i", 0.316, 0.6036, 0.1198], ["F", "2i", 0.0662, 0.3226, 0.9804], ["F", "2i", 0.291, 0.6385, 0.3748], ["F", "2i", 0.3563, 0.529, 0.8398], ["F", "2i", 0.5147, 0.1215, 0.7924]], "relaxed_in": "r²SCAN+U (U = 2.3 eV on Co)", "starting_structure": "a guess, made by putting other elements into another crystal's structure, with its cell estimated from like compounds, by learned potentials and a fit to DFT's volumes"}, "ground_state": {"method": "r²SCAN+U", "program": "dft", "energy_above_hull_meV_per_atom": 23, "magnetic_order": "antiferromagnetic"}, "notes_on_the_results": {"notes": ["By Löwdin's projections, Co's d orbitals hold 6.73 electrons, and dxy + dx²−y² − (dxz + dyz)/2 − dz² is +0.75, with z along the axis of Vzz. These counts move charge from anions to cations, so they compare only between sites with like neighbours, and to about 0.03 electron. A positive imbalance makes Vzz more positive, but uneven p orbitals, which aren't counted, often outweigh it.", "Where the asymmetry is near 1, Vzz's sign and axis say little.", "The remaining notes are on the crystal's structure and ground state.", "The crystal lies 23 meV per atom above another structure of this formula, one built by analogy with a form of CsFeF₄, in space group P4/nmm.", "The electrons with a U may settle in several states, and this is the lowest that a search found in this cell."]}, "run_times": {"this_property": ["r²SCAN+U single point with electric field gradients (24 atoms, 96 k-points, spin-polarised): 73 s on 16 vCPUs (Intel Xeon).", "r²SCAN+U single point (24 atoms, 96 k-points, spin-polarised): 2.2 min on 16 vCPUs (Intel Xeon).", "Together these used 55 vCPU-minutes."]}}